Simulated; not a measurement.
{"formula": "SrAgZn", "space_group": "Pnma", "property": "electric field gradients and quadrupole couplings", "method": {"name": "r²SCAN", "program": "dft", "known_error": "In our tests on 74 crystals, 83 quadrupole couplings of various elements lay typically 10% from the measured ones, and within 25% four times in five, though small ones can be far off."}, "notes": ["The gradients are for atoms at rest. Vzz is the tensor's principal value of largest size. A coupling is the size of eQVzz/h, for the isotope's tabulated quadrupole moment Q (Stone, IAEA, INDC(NDS)-0833, 2021)."], "caution": "Some of these results are doubtful; see the notes after them.", "values": {"sites": {"Sr": {"Vzz_1e21_V_per_m2": 0.74, "asymmetry": 0.25, "isotope": "87Sr", "quadrupole_coupling_size_MHz": 5.45, "highest_NQR_line_MHz": 0.904}, "Ag": {"Vzz_1e21_V_per_m2": 4.25, "asymmetry": 0.03}, "Zn": {"Vzz_1e21_V_per_m2": 1.86, "asymmetry": 0.48, "Vzz_axis": "at 77° to its shortest bond (to Ag)", "isotope": "67Zn", "quadrupole_coupling_size_MHz": 5.5, "highest_NQR_line_MHz": 1.58}}}, "structure": {"cell": {"a": 7.786, "b": 4.766, "c": 7.919}, "sites": [["Sr", "4c", 0.0029, 0.25, 0.2015], ["Ag", "4c", 0.3097, 0.25, 0.9128], ["Zn", "4c", 0.1844, 0.25, 0.5829]], "relaxed_in": "r²SCAN", "starting_structure": "a calculated one from the Open Quantum Materials Database"}, "ground_state": {"method": "r²SCAN", "program": "dft", "energy_above_hull_meV_per_atom": 14, "magnetic_order": "none"}, "notes_on_the_results": {"notes": ["At Zn, a coarser mesh of k-points changes the gradient by 13%.", "At Sr and Ag, a coarser mesh of k-points may change the gradient by up to a quarter, or by 0.04 × 10²¹ V/m² where it is small."]}, "run_times": {"this_property": ["r²SCAN single point with electric field gradients, 2 runs (12 atoms): 10 s (300 k-points) and 18 s (648 k-points) on 16 vCPUs (AMD EPYC)."]}}